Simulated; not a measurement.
{"formula": "CsFe2F6", "space_group": "Pnma", "property": "phonon spectrum", "method": {"name": "harmonic phonons by finite displacements in r²SCAN+U", "program": "The DFT code for the forces and phonopy 4.13 for the interpolation, with our own scripts for the force constants and sums", "known_error": "In our tests of r²SCAN on magnetic insulators, mostly with a U, the highest optical frequency at Γ, without any longitudinal shift, was typically 1% from the measured one and at worst 35% (17 crystals), and the entropy, which lacks the spins' part, up to 22% too low (4)."}, "notes": ["The force constants are from frozen waves at 8 distinct wavevectors, on a superlattice that is at least 14 Å across.", "Its magnetic state has less symmetry than its space group, as has any distortion that comes with it, which can split modes, and where it makes two kinds of one named point, the softer is listed.", "The LO–TO splitting is from Born charges and ε∞ found by perturbation theory with PBEsol+U, on the crystal as relaxed in PBEsol+U, with a U of 3.5 eV on Fe, so the longitudinal modes and the highest frequency are less sure than the rest.", "The optical frequencies at Γ are without the shift of the longitudinal modes.", "The sums over the modes are given whether or not the crystal survives to each temperature, and leave out anharmonicity, thermal expansion and the spins' part.", "An instability between the calculated wavevectors could be missed, as could a weak one to a uniform strain.", "The Debye temperature is that of a Debye spectrum with the same mean frequency, and can lie far from the usual one, which rests on the sound waves.", "The dispersion's lines are in the reciprocal axes of the conventional cell, and run from Γ up to the wave that doubles the primitive cell. A point with * is interpolated, which is least sure for the lowest branches, and can make a real mode imaginary. At ζ = 0 the longitudinal modes have their shift for that direction. Only the lowest and the highest modes are listed, and … stands for the rest.", "Wavevectors q are in the reciprocal axes of the conventional cell.", "The remaining notes are on the crystal's structure and ground state.", "In our tests on five chlorides and bromides, the gap in r²SCAN with a U was up to 1.5 eV too narrow. We have tested no fluoride, whose gap may be several eV too narrow.", "r²SCAN+U can choose the wrong magnetic order, or give one to a crystal that really has none."], "structure": {"cell": {"a": 7.196, "b": 7.512, "c": 10.401}, "sites": [["Cs", "4c", 0.0132, 0.25, 0.373], ["Fe", "4a", 0, 0, 0], ["Fe", "4c", 0.2161, 0.25, 0.7355], ["F", "4c", 0.0497, 0.25, 0.0438], ["F", "4c", 0.4538, 0.25, 0.8303], ["F", "8d", 0.142, 0.0213, 0.8442], ["F", "8d", 0.2244, 0.5611, 0.0911]], "relaxed_in": "r²SCAN+U (U = 2.5 eV on Fe)", "starting_structure": "a measured one from the Crystallography Open Database"}, "values": {"has_imaginary_modes": false, "highest_frequency_cm-1": 579, "optical_frequencies_at_gamma_cm-1": [35, 44, 45, 47, 50, 50, 50, 52, 58, 58, 61, 61, 62, 64, 81, 84, 93, 97, 103, 106, 107, 109, 113, 115, 115, 116, 118, 119, 125, 126, 129, 144, 145, 145, 152, 155, 163, 163, 165, 166, 173, 177, 178, 182, 186, 193, 193, 195, 197, 204, 205, 209, 217, 221, 227, 231, 236, 238, 244, 257, 263, 263, 266, 271, 272, 276, 280, 283, 283, 292, 299, 302, 305, 308, 313, 330, 335, 362, 362, 380, 383, 386, 387, 394, 401, 409, 415, 422, 448, 458, 459, 464, 477, 481, 484, 487, 496, 500, 502, 513, 518, 549, 557, 562, 567], "highest_longitudinal_frequency_at_gamma_cm-1": 568, "frequencies_at_zone_boundary_cm-1": {"q = (0, 0, 1/2)": [30, 30, 31, 31, 47, 47, 50, 50, 51, 51, 56, 56, 62, 62, 64, 64, 72, 72, 86, 86, 95, 95, 95, 95, 108, 108, 114, 114, 123, 123, 124, 124, 129, 129, 138, 138, 159, 159, 163, 163, 166, 166, 167, 167, 178, 178, 185, 185, 196, 196, 198, 198, 208, 208, 209, 209, 226, 226, 234, 234, 241, 241, 258, 258, 266, 266, 270, 270, 274, 274, 288, 288, 302, 302, 306, 306, 315, 315, 324, 324, 366, 366, 381, 381, 395, 395, 397, 397, 410, 410, 432, 432, 463, 463, 470, 470, 484, 484, 492, 492, 514, 514, 533, 533, 558, 558, 564, 564], "q = (1/2, 0, 0)": [36, 36, 40, 40, 42, 42, 48, 48, 52, 52, 62, 62, 66, 66, 68, 68, 84, 84, 85, 85, 88, 88, 100, 100, 108, 108, 109, 109, 115, 115, 116, 116, 133, 133, 153, 153, 155, 155, 164, 164, 167, 167, 168, 168, 171, 171, 176, 176, 193, 193, 205, 205, 208, 208, 216, 216, 224, 224, 231, 231, 259, 259, 265, 265, 267, 267, 271, 271, 276, 276, 292, 292, 295, 295, 302, 302, 304, 304, 319, 319, 349, 349, 386, 386, 395, 395, 406, 406, 410, 410, 437, 437, 447, 447, 470, 470, 485, 485, 492, 492, 514, 514, 541, 541, 557, 557, 568, 568], "q = (1/2, 1/2, 0)": [36, 36, 36, 36, 49, 49, 49, 49, 52, 52, 52, 52, 56, 56, 56, 56, 91, 91, 91, 91, 100, 100, 100, 100, 115, 115, 115, 115, 123, 123, 123, 123, 142, 142, 142, 142, 146, 146, 146, 146, 155, 155, 155, 155, 185, 185, 185, 185, 212, 212, 212, 212, 224, 224, 224, 224, 239, 239, 239, 239, 251, 251, 251, 251, 263, 263, 263, 263, 287, 287, 287, 287, 298, 298, 298, 298, 320, 320, 320, 320, 345, 345, 345, 345, 400, 400, 400, 400, 425, 425, 425, 425, 446, 446, 446, 446, 494, 494, 494, 494, 540, 540, 540, 540, 561, 561, 561, 561], "q = (1/2, 0, 1/2)": [37, 37, 42, 42, 43, 43, 46, 46, 54, 54, 59, 59, 64, 64, 64, 64, 86, 86, 95, 95, 96, 96, 98, 98, 102, 102, 107, 107, 110, 110, 116, 116, 138, 138, 150, 150, 161, 161, 162, 162, 163, 163, 169, 169, 169, 169, 178, 178, 198, 198, 201, 201, 204, 204, 205, 205, 225, 225, 251, 251, 258, 258, 260, 260, 261, 261, 272, 272, 279, 279, 291, 291, 297, 297, 297, 297, 309, 309, 322, 322, 345, 345, 388, 388, 390, 390, 406, 406, 420, 420, 432, 432, 461, 461, 482, 482, 482, 482, 483, 483, 498, 498, 523, 523, 561, 561, 579, 579], "q = (0, 1/2, 0)": [39, 39, 41, 41, 47, 47, 49, 49, 54, 54, 57, 57, 67, 67, 74, 74, 78, 78, 81, 81, 88, 88, 94, 94, 102, 102, 116, 116, 120, 120, 128, 128, 130, 130, 141, 141, 154, 154, 160, 160, 168, 168, 170, 170, 176, 176, 193, 193, 196, 196, 210, 210, 213, 213, 219, 219, 229, 229, 247, 247, 248, 248, 254, 254, 259, 259, 266, 266, 278, 278, 290, 290, 296, 296, 314, 314, 314, 314, 328, 328, 362, 362, 365, 365, 384, 384, 384, 384, 429, 429, 451, 451, 451, 451, 456, 456, 472, 472, 482, 482, 533, 533, 535, 535, 559, 559, 568, 568], "q = (1/2, 1/2, 1/2)": [40, 40, 40, 40, 48, 48, 48, 48, 55, 55, 56, 56, 63, 63, 63, 63, 81, 81, 81, 81, 103, 103, 103, 103, 114, 114, 115, 115, 118, 118, 120, 120, 141, 141, 141, 141, 145, 145, 146, 146, 167, 167, 167, 167, 185, 185, 186, 186, 204, 204, 204, 204, 225, 225, 226, 226, 238, 238, 240, 240, 253, 253, 254, 254, 264, 264, 265, 265, 284, 284, 285, 285, 300, 300, 302, 302, 314, 314, 315, 315, 349, 349, 350, 350, 401, 401, 402, 402, 424, 424, 424, 424, 459, 459, 460, 460, 476, 476, 477, 477, 543, 543, 546, 546, 562, 562, 562, 562], "q = (0, 1/2, 1/2)": [41, 41, 42, 42, 44, 44, 51, 51, 52, 52, 59, 59, 62, 62, 65, 65, 74, 74, 90, 90, 94, 94, 102, 102, 102, 102, 106, 106, 119, 119, 126, 126, 136, 136, 153, 153, 153, 153, 157, 157, 158, 158, 166, 166, 180, 180, 184, 184, 195, 195, 210, 210, 218, 218, 225, 225, 234, 234, 237, 237, 243, 243, 262, 262, 266, 266, 274, 274, 277, 277, 286, 286, 297, 297, 301, 301, 316, 316, 335, 335, 344, 344, 367, 367, 386, 386, 398, 398, 432, 432, 436, 436, 437, 437, 456, 456, 490, 490, 493, 493, 528, 528, 533, 533, 560, 560, 567, 567]}, "dispersion_cm-1": {"(ζ, 0, 0)": {"ζ = 0": [0, 0, 0, 35, 44, 45, 47, 50, 50, 50, 53, 58, 58, 61, 62, 64, 69, "…", 549, 553, 559, 562, 568], "ζ = 1/4*": [23, 26, 36, 40, 43, 44, 47, 48, 50, 53, 53, 56, 58, 63, 65, "…", 552, 553, 559, 565, 568], "ζ = 1/2": [36, 36, 40, 40, 42, 42, 48, 48, 52, 52, 62, 62, 66, 66, 68, 68, 85, 85, 85, 85, 88, 88, 100, 100, 108, 108, 109, 109, 115, 115, "…", 492, 492, 514, 514, 541, 541, 557, 557, 569, 569]}, "(0, ζ, 0)": {"ζ = 0": [0, 0, 0, 35, 44, 45, 47, 50, 50, 52, 58, 58, 61, 61, 62, 62, 64, 81, "…", 542, 549, 557, 562, 567], "ζ = 1/4*": [26, 27, 38, 42, 45, 46, 48, 48, 49, 54, 56, 57, 61, 63, 65, "…", 546, 549, 556, 564, 570], "ζ = 1/2": [39, 39, 41, 41, 47, 47, 49, 49, 54, 54, 57, 57, 67, 67, 74, 74, 78, 78, 81, 81, 87, 87, 94, 94, 102, 102, 116, 116, 120, 120, "…", 482, 482, 533, 533, 535, 535, 559, 559, 568, 568]}, "(0, 0, ζ)": {"ζ = 0": [0, 0, 0, 35, 44, 47, 47, 50, 50, 50, 52, 58, 58, 61, 61, 64, 70, "…", 537, 557, 557, 567, 567], "ζ = 1/4*": [16, 20, 31, 35, 41, 46, 49, 49, 50, 53, 54, 56, 57, 60, 63, "…", 537, 557, 558, 564, 566], "ζ = 1/2": [30, 30, 31, 31, 47, 47, 50, 50, 51, 51, 56, 56, 62, 62, 64, 64, 72, 72, 86, 86, 95, 95, 95, 95, 108, 108, 114, 114, 123, 123, "…", 492, 492, 515, 515, 533, 533, 558, 558, 564, 564]}}, "density_of_states": {"bin_width_cm-1": 40, "percent_of_modes": [3, 13, 11, 9, 9, 9, 10, 7, 4, 5, 4, 5, 3, 4, 2]}, "mean_frequency_cm-1": 243, "mean_frequency_by_element_cm-1": {"Cs": 51, "Fe": 247, "F": 273}, "debye_temperature_of_the_mean_frequency_K": 465, "widest_gap_cm-1": 0, "zero_point_energy_meV_per_atom": 45.1, "vibrational_free_energy_meV_per_atom": {"50 K": 44, "100 K": 41, "200 K": 25, "298 K": -1, "600 K": -119, "1000 K": -334}, "vibrational_entropy_J_per_K_mol_atoms": {"50 K": 3.8, "100 K": 10.0, "200 K": 20.9, "298 K": 29.0, "600 K": 45.1, "1000 K": 57.5}, "isochoric_heat_capacity_J_per_K_mol_atoms": {"50 K": 6.1, "100 K": 12.1, "200 K": 18.9, "298 K": 21.6, "600 K": 24.0, "1000 K": 24.6}, "isochoric_specific_heat_at_298_K_J_per_g_K": 0.543, "mean_on_site_force_constant_N_per_m": {"Cs": 24, "Fe": 264, "F": 108}, "rms_displacement_along_one_axis_at_298_K_Å": {"Cs": 0.158, "Fe": 0.092, "F": 0.132}, "rms_displacement_along_one_axis_at_0_K_Å": {"Cs": 0.052, "Fe": 0.043, "F": 0.069}, "rms_displacement_by_axis_at_298_K_Å": {"Cs": {"a": 0.151, "b": 0.17, "c": 0.152}, "Fe": {"a": 0.096, "b": 0.087, "c": 0.092}, "F": {"a": 0.134, "b": 0.13, "c": 0.131}}}, "ground_state": {"method": "r²SCAN+U", "program": "dft", "energy_above_hull_meV_per_atom": 0, "magnetic_order": "antiferromagnetic"}, "notes_on_the_results": {"notes": ["The zone's boundary is listed only where a wave doubles the cell. The softest mode there has 56% of its kinetic energy on Cs, 23% on F and 20% on Fe, and moves the atoms mostly along a. Cs moves furthest.", "The spectrum has no gap wider than 6 cm⁻¹.", "The forces are those of its calculated antiferromagnetic order at 0 K."]}, "run_times": {"this_property": ["r²SCAN+U single point, 244 runs (spin-polarised): from 2.6 min (36 atoms, 128 k-points) to 29 min (72 atoms, 64 k-points) on 16 vCPUs, summing to 48 h.", "PBEsol+U single point, 4 runs (36 atoms, spin-polarised): from 22 s (24 k-points) to 1.9 min (96 k-points) on 16 vCPUs, summing to 4.5 min.", "PBEsol+U search for the lowest filling of the orbitals (36 atoms, 4 k-points, spin-polarised, light settings): 3.4 min on 4 vCPUs (Intel Xeon).", "PBEsol+U relaxation (36 atoms, 36 k-points, spin-polarised, 7 steps): 2.2 min on 16 vCPUs (Intel Xeon).", "PBEsol+U single point with band energies, 2 runs (36 atoms, 72 k-points, spin-polarised): 1.9 min (bands at 42 k-points) and 3.0 min (bands at 92 k-points) on 16 vCPUs (Intel Xeon).", "PBEsol+U DFPT permittivity and Born charges with their ground state (36 atoms, 72 k-points, 288-point k-mesh for the field's response in a reduced basis, spin-polarised): 23 min on 32 vCPUs (Intel Xeon).", "phonopy, phonon spectrum and thermal properties from given force constants (36 atoms): 8 s on 4 vCPUs (AMD EPYC).", "phonopy, phonon density of states from given force constants (36 atoms): 3 s on 4 vCPUs (AMD EPYC).", "phonopy, phonon dispersion from given force constants (36 atoms): 2 s on 4 vCPUs (AMD EPYC).", "Together these used 788 vCPU-hours."]}}